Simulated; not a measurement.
{"formula": "MgTeO4", "space_group": "P2/c", "property": "large polarons", "method": {"name": "r²SCAN, by Fröhlich's model and Feynman's solution of it, from the band masses, the Born charges and the vibrations at Γ", "program": "dft", "known_error": "In our tests on six simple semiconductors and halides, the electrons' coupling lay within 20% of the value that follows from measurements in five (listed by Devreese, arXiv:cond-mat/0004497) and was half of it in CuCl (whose measured phonon we took from memory), and holes, edges of d or f bands and compounds of Pb, Bi or Po weren't tested."}, "notes": ["Spin–orbit coupling is left out. Where an edge is made of the levels of Te, other than s levels, it can change that carrier's mass severalfold, and the other values change with the mass.", "Masses are in electron masses, at the polar phonons' energy from each band edge, and α is the Fröhlich coupling. The model leaves out short-range forces, which can trap a carrier whatever its α.", "Here k is in the reciprocal vectors of the cell that is given.", "The remaining notes are on the crystal's structure and ground state.", "The gap in r²SCAN is typically 20 to 30% too narrow, by our tests."], "caution": "Some of these results are doubtful; see the notes after them.", "values": {"electron_frohlich_coupling": 1.5, "electron_polaron_binding_meV": 114, "electron_polaron_mass_m_e": 0.52, "hole_frohlich_coupling": 5.4, "hole_polaron_binding_meV": 440, "hole_polaron_mass_m_e": null, "mean_longitudinal_polar_phonon_meV": 75}, "structure": {"cell": {"a": 4.689, "b": 5.599, "c": 5.038, "beta": 93.11}, "sites": [["Mg", "2e", 0, 0.1525, 0.25], ["Te", "2f", 0.5, 0.6662, 0.25], ["O", "4g", 0.24, 0.1229, 0.5949], ["O", "4g", 0.2818, 0.395, 0.0665]], "relaxed_in": "r²SCAN", "starting_structure": "a calculated one from the Materials Project"}, "ground_state": {"method": "r²SCAN", "program": "dft", "energy_above_hull_meV_per_atom": 0, "magnetic_order": "none"}, "notes_on_the_results": {"notes": ["ε∞ is 3.60 and ε₀ is 9.68, and 1/ε∞ − 1/ε₀, as a mean over directions, is 0.175. The longitudinal polar modes that screen most lie between 42 and 104 meV.", "Electrons, at Γ: the conductivity mass is 0.39, and α uses ⟨√m⟩² = 0.39. Summed over the polar modes, α is 1.50, and with a mean phonon of 75 meV the length √(ħ/2mω) is 11.4 Å. The polaron is bound by 114 meV, and its mass is 0.52.", "Holes, at the zone-boundary point k = (0, 0.5, 0): the conductivity mass is 4.6, and α uses ⟨√m⟩² = 5.2. Summed over the polar modes, α is 5.40, and with a mean phonon of 75 meV the length √(ħ/2mω) is 3.1 Å. The polaron is bound by 440 meV, and its mass is 34. With the band's anisotropy, the coupling is taken to add to the polaron's mass as α = 6.14 would in a round band. By direction and band, the masses run from about 2.7 to 9.5 or more, so one mass stands for them only roughly. The polaron's mass counts as no value, since at so strong a coupling it rises steeply with any error in α, and the carrier may trap itself. Another valley at a point near k = (0.28, 0, −0.14), 0.13 eV further from the gap, is left out."]}, "run_times": {"this_property": ["r²SCAN DFPT Γ-point phonons, permittivity and Born charges with their ground state (12 atoms, 108 k-points, further k-points of its own for the field's response): 76 s on 4 vCPUs (AMD EPYC).", "r²SCAN single point with band energies, 5 runs (12 atoms, 72 k-points): from 4 s (bands at 11 k-points) to 12 s (bands at 105 k-points) on 4 vCPUs, summing to 34 s.", "Together these used 7.3 vCPU-minutes."]}}